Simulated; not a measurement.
{"formula": "CoBr2·2H2O", "space_group": "C2/m", "property": "effective masses", "method": {"name": "r²SCAN+U+rVV10 without spin–orbit coupling or phonons, as the bare bands' conductivity masses, averaged over each edge's carriers at 300 K", "program": "The DFT code and BoltzTraP2 26.3.1"}, "notes": ["A carrier's mass is the harmonic mean over directions.", "The distance to the next band is the least at one k-point, among the states within 0.1 eV of the edge.", "The moments are held in their order, which a real crystal may have lost at 300 K. Another order, even of nearly the same energy, can halve or double a heavy mass.", "Values are capped at 50 mₑ. A heavier mass is only rough, and the interpolation's noise can make it far too light.", "These masses can depend strongly on the U, and with the same U two codes differed by a quarter in one of our tests. Real carriers in such a crystal may hop as small polarons, which are left out.", "The remaining notes are on the crystal's structure and ground state.", "In our tests on oxides, the gap in r²SCAN with a U missed measured ones by 0.5 eV on average, and was about as often too wide as too narrow.", "r²SCAN+U+rVV10 can choose the wrong magnetic order, or give one to a crystal that really has none."], "caution": "Some of these results are doubtful; see the notes after them.", "values": {"electron_mass_mₑ": "over 50", "electron_masses_by_direction_mₑ": {"along c": "over 50", "normal to the bc plane": "over 50", "along b": "over 50"}, "electron_density_of_states_mass_mₑ": 28, "effective_density_of_conduction_states_at_300_K_per_cm3": 3.8e+21, "distance_to_the_next_conduction_band_of_its_spin_eV": 0.39, "hole_mass_mₑ": 1.1, "hole_masses_by_direction_mₑ": {"along c": 0.38, "normal to the bc plane": 31, "along b": "over 50"}, "hole_density_of_states_mass_mₑ": 4.6, "effective_density_of_valence_states_at_300_K_per_cm3": 2.5e+20, "distance_to_the_next_valence_band_of_its_spin_eV": 0.46}, "structure": {"cell": {"a": 7.631, "b": 8.68, "c": 3.707, "beta": 97.96}, "sites": [["Co", "2a", 0, 0, 0], ["O", "4g", 0, 0.2327, 0], ["H", "8j", 0.0865, 0.2986, 0.1436], ["Br", "4i", 0.245, 0, 0.5651]], "relaxed_in": "r²SCAN+U+rVV10 (U = 2.3 eV on Co)", "starting_structure": "a calculated one from the Materials Project"}, "ground_state": {"method": "r²SCAN+U+rVV10", "program": "dft", "energy_above_hull_meV_per_atom": 2, "magnetic_order": "antiferromagnetic"}, "notes_on_the_results": {"notes": ["Electrons: 87 mₑ along c, 290 normal to the bc plane and 370 along b, with a harmonic mean of 170. Their density-of-states mass, with all bands and valleys, is 28.4 mₑ. At the edge's own wavevector, the next band of its spin lies 0.67 eV higher. Among the states within 0.1 eV of the edge, that vertical distance falls to about 0.39 eV.", "Holes: 0.38 mₑ along c, 30.7 normal to the bc plane and 3900 along b, with a harmonic mean of 1.12. Their density-of-states mass, with all bands and valleys, is 4.59 mₑ. At the edge's own wavevector, the next band of its spin lies 0.60 eV lower. Among the states within 0.1 eV of the edge, that vertical distance falls to about 0.46 eV.", "The magnetic cell is twice as large as the crystal's primitive cell. That folds the bands, so the next band can be the same one, brought from another wavevector."], "on_the_method": {"known_error": "We have no test on magnets or on bands as narrow as its electrons', whose masses depend strongly on the functional and the U, and whose real carriers often hop as small polarons."}}, "run_times": {"this_property": ["r²SCAN+U+rVV10 single point with band energies, 7 runs (18 atoms, 168 k-points, spin-polarised): from 12 s (bands at 1 k-point) to 29 s (bands at 320 k-points) on 16 vCPUs, summing to 2.2 min.", "BoltzTraP2, band interpolation and Boltzmann transport (18 atoms, 6 bands, 641 irreducible k-points): 31 s on 4 vCPUs (Intel Xeon).", "Together these used 38 vCPU-minutes."]}}